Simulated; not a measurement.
{"material": "amorphous TiO₂ on monolayer MoS₂", "family": "amorphous insulators on monolayer channels", "design": {"channel": "MoS2", "host": "Ti", "guest": null, "share": 0.2, "nitrogen": 0}, "what": "one periodic stack of amorphous TiO₂ and monolayer MoS₂, with two interfaces", "formula": "Mo12Ti38H8O80S24", "method": "A stack is periodic, with one perfect trigonal prismatic sheet of 12 formula units between the two faces of a film of the insulator. The film was melted and quenched alone by the learned potential PET-MAD, with every mass set to 25 u, and four hydrogens on each face, which extra anions balance (two H₂O in an oxide). Restraints kept it within 21 Å, the anions apart, and each hydrogen on an anion near its face. That potential, with D3's dispersion, laid the sheet on the film and set the stack's height. Then r²SCAN+rVV10 relaxed its atoms for up to about eight steps at Γ, and r²SCAN at one other k-point lined up the sheet and the film's middle by the potentials at their atoms. The insulator's edges are medians over 6 cells of the glass alone, which PET-MAD quenched and r²SCAN relaxed. They are from PBE0 with 1/ε∞ of exact exchange, in one snapshot of PET-MAD's zero-point and 300 K vibrations. The sheet is cut from the 2H crystal, as r²SCAN+rVV10 relaxes that. Its edges are the free sheet's in HSE06, each moved as spin–orbit coupling moves r²SCAN's. The code is our DFT code, but for the crystal, the spin–orbit shifts and the glass's ε∞, which are VASP's.", "check_against_measurements": {"summary": "This method failed its check, against 20 barriers for holes by photoemission on MoS₂ and WS₂ of one or more layers. A change of insulator was 1.31 eV off (root mean square), where 0.5 was allowed and predicting no change gives 1.28. The values were 1.0 eV off, and the worst, one each of TiO₂ and ZnO, 2.5 eV. Three changes of channel on silica were 0.95 eV off, against 0.57. Six conduction edges by internal photoemission were from 0.4 eV too low to 1.4 eV too high. These figures are from before hydrogen was tethered to the anions in the melt. The channel's gap, which the barrier for electrons subtracts, is unchecked, as are the density, the permittivity and the bonds.", "properties": {}}, "caveats": ["The barriers rest on the dipoles of the film's faces, which the potential and the assumed amount of hydrogen set, and the standard errors leave that out. The potential feels no long-range field, and nothing keeps a film unpolarised. So a stack's barriers are for the film's middle, between faces whose own can differ by 2 eV. An insulator that is grown on a sheet may meet it quite differently, and its screening of the sheet's gap isn't included.", "A stack has a gap if r²SCAN gives it over 0.3 eV at its one k-point. The others are averaged in, and the mean is unsound if they are the majority.", "By our own rule, a cell is partly crystallised if its cations' strongest Bragg peak is over half a perfect crystal's. Glassy ones have 0.15 to 0.4 of it, and some lie between.", "The hybrid's gaps of these glasses can miss those of real films by about 2 eV either way. Silica's is 9.9 eV against a measured 8.9 (Afanas'ev and Stesmans, 2000).", "The quick quench leaves defects in some films, such as molecules of water, or silicon with under four anions."], "against_photoemission": "In this design's mean, the barrier for holes is within 0.1 eV of one group's measured value. In this design's estimate for four sheets, against channels of more than one layer, the barrier for holes is 2.46 eV above one group's measured value. Those two groups' measurements conflict by about 2.5 eV, once the calculated change with thickness is allowed for.", "this_stack": {"electron_barrier_ev": 0.459, "hole_barrier_ev": 2.114, "r2scan_gap_at_one_k_point_ev": 1.811}, "mean_of_all_stacks": {"electron_barrier_ev": 0.47, "hole_barrier_ev": 2.103, "percent_with_a_gap": 100.0}, "partly_crystallised": false, "strongest_bragg_peak_of_the_cations": 0.201, "closest_pair_across_without_hydrogen": {"atoms": "S–O", "angstrom": 2.91}, "hydrogens_on_no_anion": 0, "oxygens_with_two_or_more_hydrogens": 1, "quench_ps": 14.7, "structure_from_learned_potential": {"lattice_angstrom": [[11.0, 0.0, 0.0], [-5.5, 9.526, 0.0], [0.0, 0.0, 24.037]], "sites_fractional": [["Mo", 0.1812, 0.6655, 0.0471], ["S", 0.8477, 0.3314, 0.9813], ["S", 0.8499, 0.3318, 0.1092], ["Mo", 0.3479, 0.9997, 0.0475], ["S", 0.0159, 0.6662, 0.9817], ["S", 0.0134, 0.6654, 0.1111], ["Mo", 0.1807, 0.1644, 0.0465], ["S", 0.8484, 0.832, 0.9815], ["S", 0.8479, 0.8325, 0.1109], ["Mo", 0.348, 0.4983, 0.0469], ["S", 0.0148, 0.1642, 0.9812], ["S", 0.0142, 0.1644, 0.1108], ["Mo", 0.5147, 0.8324, 0.0472], ["S", 0.1818, 0.4987, 0.9825], ["S", 0.1807, 0.4977, 0.1114], ["Mo", 0.5144, 0.3315, 0.0464], ["S", 0.1819, 0.9986, 0.9822], ["S", 0.1802, 0.9989, 0.1116], ["Mo", 0.6818, 0.6663, 0.0462], ["S", 0.3475, 0.3317, 0.982], ["S", 0.3476, 0.3312, 0.1113], ["Mo", 0.848, 0.9981, 0.0461], ["S", 0.5139, 0.6657, 0.9822], ["S", 0.5154, 0.6655, 0.1114], ["Mo", 0.6803, 0.1644, 0.0461], ["S", 0.3485, 0.8343, 0.9836], ["S", 0.3479, 0.8328, 0.1123], ["Mo", 0.8483, 0.4994, 0.0457], ["S", 0.5136, 0.1646, 0.9819], ["S", 0.5154, 0.1663, 0.1115], ["Mo", 0.0145, 0.8323, 0.0465], ["S", 0.6808, 0.4987, 0.9815], ["S", 0.6816, 0.5004, 0.1101], ["Mo", 0.0156, 0.3307, 0.0457], ["S", 0.6804, 0.9976, 0.9818], ["S", 0.6823, 0.9996, 0.1112], ["O", 0.483, 0.234, 0.8165], ["O", 0.0449, 0.4558, 0.5125], ["O", 0.0103, 0.7635, 0.3527], ["O", 0.8106, 0.1306, 0.6183], ["O", 0.0521, 0.3449, 0.4174], ["Ti", 0.6738, 0.356, 0.2976], ["Ti", 0.488, 0.7571, 0.3812], ["O", 0.8223, 0.3584, 0.6596], ["O", 0.9625, 0.755, 0.7189], ["O", 0.4714, 0.1003, 0.379], ["O", 0.8849, 0.8474, 0.2937], ["O", 0.0907, 0.9681, 0.5288], ["O", 0.292, 0.8788, 0.6306], ["Ti", 0.1725, 0.8841, 0.5668], ["O", 0.0558, 0.4233, 0.7561], ["O", 0.9187, 0.8923, 0.4184], ["O", 0.4865, 0.4324, 0.6488], ["Ti", 0.8696, 0.2409, 0.4727], ["Ti", 0.4566, 0.8429, 0.7546], ["Ti", 0.5049, 0.562, 0.7075], ["O", 0.6714, 0.6869, 0.662], ["O", 0.5094, 0.9256, 0.4321], ["O", 0.4759, 0.2231, 0.2694], ["O", 0.203, 0.0316, 0.3233], ["O", 0.8843, 0.9357, 0.714], ["Ti", 0.635, 0.5472, 0.6034], ["O", 0.0361, 0.4019, 0.8597], ["O", 0.5715, 0.1396, 0.6144], ["Ti", 0.1862, 0.5306, 0.4377], ["O", 0.3161, 0.4571, 0.4246], ["O", 0.5247, 0.4539, 0.4573], ["Ti", 0.3856, 0.1809, 0.3311], ["O", 0.8033, 0.509, 0.7416], ["Ti", 0.1405, 0.5786, 0.8252], ["O", 0.2868, 0.6589, 0.7725], ["O", 0.099, 0.6326, 0.6832], ["Ti", 0.8847, 0.6673, 0.7935], ["O", 0.7007, 0.2104, 0.3134], ["Ti", 0.4144, 0.0096, 0.4514], ["O", 0.0375, 0.6674, 0.8184], ["O", 0.0693, 0.8797, 0.6324], ["Ti", 0.7571, 0.7413, 0.4518], ["O", 0.0735, 0.7087, 0.5403], ["O", 0.7322, 0.3606, 0.2144], ["O", 0.8316, 0.6137, 0.6228], ["O", 0.6133, 0.3834, 0.5601], ["O", 0.5173, 0.205, 0.4826], ["O", 0.7492, 0.5394, 0.8387], ["O", 0.5703, 0.7099, 0.4413], ["Ti", 0.6434, 0.3941, 0.4854], ["O", 0.1527, 0.1452, 0.4394], ["O", 0.5985, 0.9044, 0.337], ["Ti", 0.8022, 0.966, 0.7782], ["O", 0.3028, 0.6731, 0.5904], ["Ti", 0.9615, 0.5732, 0.4893], ["O", 0.0591, 0.6096, 0.4263], ["Ti", 0.8216, 0.6618, 0.3195], ["O", 0.7733, 0.076, 0.8343], ["Ti", 0.6317, 0.0717, 0.3658], ["O", 0.1274, 0.4352, 0.6366], ["O", 0.9965, 0.1432, 0.7989], ["O", 0.5998, 0.2226, 0.727], ["Ti", 0.7549, 0.0006, 0.5552], ["Ti", 0.9253, 0.2804, 0.8075], ["Ti", 0.9198, 0.0894, 0.6649], ["O", 0.3196, 0.1597, 0.7192], ["O", 0.8069, 0.6115, 0.4841], ["O", 0.5323, 0.9569, 0.6911], ["Ti", 0.2025, 0.5167, 0.7045], ["Ti", 0.4346, 0.8216, 0.6288], ["Ti", 0.0005, 0.0205, 0.483], ["O", 0.7158, 0.6382, 0.3808], ["O", 0.6756, 0.5488, 0.2646], ["O", 0.3032, 0.4229, 0.7122], ["Ti", 0.016, 0.9573, 0.3425], ["O", 0.3248, 0.3164, 0.3465], ["Ti", 0.8992, 0.5362, 0.6766], ["Ti", 0.155, 0.2625, 0.3885], ["O", 0.2706, 0.8224, 0.3058], ["O", 0.5679, 0.3659, 0.3586], ["O", 0.8517, 0.8267, 0.8158], ["Ti", 0.4875, 0.4791, 0.379], ["O", 0.3543, 0.9857, 0.531], ["O", 0.5832, 0.6164, 0.5474], ["O", 0.8451, 0.5069, 0.3138], ["O", 0.5637, 0.5027, 0.76], ["O", 0.798, 0.8827, 0.5055], ["O", 0.1071, 0.1838, 0.6613], ["O", 0.2873, 0.6735, 0.3839], ["O", 0.7787, 0.3126, 0.812], ["Ti", 0.4273, 0.5391, 0.4974], ["O", 0.3014, 0.4202, 0.5479], ["O", 0.6184, 0.8332, 0.772], ["Ti", 0.4706, 0.1691, 0.5651], ["O", 0.8073, 0.3827, 0.4732], ["Ti", 0.1726, 0.7704, 0.3711], ["O", 0.0264, 0.131, 0.3429], ["O", 0.4917, 0.9827, 0.8018], ["Ti", 0.6908, 0.1659, 0.6728], ["O", 0.4833, 0.6149, 0.3383], ["O", 0.262, 0.6735, 0.8814], ["Ti", 0.4352, 0.1045, 0.7629], ["Ti", 0.2971, 0.255, 0.6665], ["Ti", 0.6598, 0.3796, 0.7945], ["O", 0.8694, 0.9409, 0.6118], ["O", 0.3124, 0.6211, 0.4937], ["O", 0.4122, 0.6882, 0.6862], ["O", 0.2379, 0.8993, 0.4264], ["O", 0.7175, 0.1183, 0.5153], ["O", 0.9579, 0.1519, 0.5113], ["O", 0.5818, 0.8795, 0.5815], ["Ti", 0.8753, 0.8075, 0.6576], ["Ti", 0.1919, 0.4992, 0.5666], ["O", 0.8127, 0.1219, 0.7233], ["O", 0.7846, 0.1465, 0.4112], ["Ti", 0.1584, 0.824, 0.6891], ["O", 0.3356, 0.1789, 0.6022], ["O", 0.2827, 0.907, 0.743], ["H", 0.2557, 0.8846, 0.2821], ["H", 0.7401, 0.4443, 0.1972], ["H", 0.5987, 0.565, 0.2575], ["H", 0.8214, 0.3651, 0.2096], ["H", 0.0833, 0.1686, 0.7801], ["H", 0.7983, 0.7944, 0.85], ["H", 0.3396, 0.7664, 0.8744], ["H", 0.6775, 0.0605, 0.8333]]}, "structure_after_r2scan": {"lattice_angstrom": [[11.0, 0.0, 0.0], [-5.5, 9.526, 0.0], [0.0, 0.0, 24.037]], "sites_fractional": [["Mo", 0.2149, 0.6991, 0.0395], ["S", 0.881, 0.3657, 0.9745], ["S", 0.8829, 0.3654, 0.1038], ["Mo", 0.3814, 0.0325, 0.0395], ["S", 0.0476, 0.6983, 0.9746], ["S", 0.0482, 0.6996, 0.1045], ["Mo", 0.2146, 0.1989, 0.0389], ["S", 0.881, 0.8655, 0.9739], ["S", 0.8819, 0.8666, 0.104], ["Mo", 0.3818, 0.5324, 0.0395], ["S", 0.0483, 0.1995, 0.9737], ["S", 0.0484, 0.1989, 0.1039], ["Mo", 0.5482, 0.8658, 0.0401], ["S", 0.2158, 0.533, 0.9747], ["S", 0.2151, 0.5322, 0.1044], ["Mo", 0.5478, 0.3653, 0.0394], ["S", 0.215, 0.0321, 0.9741], ["S", 0.2141, 0.0323, 0.1041], ["Mo", 0.7147, 0.6994, 0.0394], ["S", 0.3818, 0.366, 0.9742], ["S", 0.3809, 0.365, 0.1043], ["Mo", 0.8816, 0.0329, 0.0389], ["S", 0.5482, 0.6997, 0.9745], ["S", 0.5482, 0.6987, 0.1047], ["Mo", 0.7141, 0.1988, 0.0395], ["S", 0.3826, 0.8665, 0.9753], ["S", 0.3811, 0.8658, 0.1048], ["Mo", 0.8815, 0.5326, 0.0396], ["S", 0.548, 0.199, 0.9742], ["S", 0.547, 0.1982, 0.1043], ["Mo", 0.048, 0.8656, 0.0391], ["S", 0.7148, 0.5325, 0.9748], ["S", 0.7144, 0.5327, 0.1043], ["Mo", 0.049, 0.3658, 0.039], ["S", 0.7132, 0.032, 0.9747], ["S", 0.7156, 0.0328, 0.1045], ["O", 0.475, 0.2076, 0.8218], ["O", 0.0331, 0.4431, 0.5153], ["O", 0.9974, 0.7507, 0.3573], ["O", 0.8048, 0.1237, 0.6221], ["O", 0.0396, 0.3308, 0.4209], ["Ti", 0.6619, 0.3451, 0.297], ["Ti", 0.4724, 0.7436, 0.3813], ["O", 0.8059, 0.3428, 0.6617], ["O", 0.9241, 0.7194, 0.7157], ["O", 0.4599, 0.0868, 0.3814], ["O", 0.8738, 0.8352, 0.298], ["O", 0.0819, 0.9555, 0.531], ["O", 0.2741, 0.8645, 0.6365], ["Ti", 0.1634, 0.8728, 0.5702], ["O", 0.0442, 0.3996, 0.7533], ["O", 0.9032, 0.8788, 0.4222], ["O", 0.4917, 0.4295, 0.6511], ["Ti", 0.8567, 0.229, 0.475], ["Ti", 0.4548, 0.8263, 0.7585], ["Ti", 0.5105, 0.5752, 0.703], ["O", 0.6574, 0.6895, 0.6494], ["O", 0.495, 0.9087, 0.4341], ["O", 0.4618, 0.2135, 0.2709], ["O", 0.1918, 0.0183, 0.3276], ["O", 0.8762, 0.9215, 0.714], ["Ti", 0.6278, 0.5373, 0.5997], ["O", 0.0603, 0.4152, 0.8589], ["O", 0.557, 0.1243, 0.6198], ["Ti", 0.1715, 0.5167, 0.4402], ["O", 0.3042, 0.4471, 0.4262], ["O", 0.5086, 0.4356, 0.4575], ["Ti", 0.3751, 0.1699, 0.3336], ["O", 0.7678, 0.4679, 0.7437], ["Ti", 0.1233, 0.591, 0.8249], ["O", 0.2673, 0.6527, 0.7711], ["O", 0.0763, 0.6132, 0.6874], ["Ti", 0.8193, 0.6303, 0.7927], ["O", 0.6853, 0.1965, 0.3131], ["Ti", 0.4037, 0.995, 0.4546], ["O", 0.9879, 0.6353, 0.811], ["O", 0.0532, 0.8661, 0.6344], ["Ti", 0.7395, 0.7264, 0.4565], ["O", 0.0659, 0.6966, 0.5443], ["O", 0.7233, 0.3564, 0.2134], ["O", 0.8158, 0.5975, 0.6218], ["O", 0.6023, 0.3682, 0.5604], ["O", 0.5051, 0.1896, 0.4846], ["O", 0.711, 0.4967, 0.8407], ["O", 0.555, 0.6956, 0.4411], ["Ti", 0.6298, 0.3781, 0.4852], ["O", 0.1385, 0.1301, 0.4411], ["O", 0.5826, 0.892, 0.3376], ["Ti", 0.8082, 0.9625, 0.7809], ["O", 0.2989, 0.6641, 0.5949], ["Ti", 0.95, 0.5617, 0.4935], ["O", 0.048, 0.5993, 0.4304], ["Ti", 0.8104, 0.6491, 0.3235], ["O", 0.811, 0.0721, 0.8449], ["Ti", 0.6187, 0.0607, 0.3663], ["O", 0.1217, 0.4246, 0.6386], ["O", 0.0145, 0.1401, 0.794], ["O", 0.5956, 0.1968, 0.7359], ["Ti", 0.7481, 0.9941, 0.5591], ["Ti", 0.9506, 0.2761, 0.8123], ["Ti", 0.9169, 0.0813, 0.6677], ["O", 0.3341, 0.1756, 0.721], ["O", 0.7965, 0.599, 0.487], ["O", 0.5141, 0.9448, 0.6971], ["Ti", 0.1934, 0.505, 0.707], ["Ti", 0.4244, 0.8196, 0.6321], ["Ti", 0.9869, 0.0059, 0.4862], ["O", 0.7025, 0.6238, 0.3843], ["O", 0.6623, 0.5371, 0.2685], ["O", 0.3101, 0.426, 0.7146], ["Ti", 0.0046, 0.9451, 0.3469], ["O", 0.3132, 0.3034, 0.349], ["Ti", 0.8786, 0.522, 0.6805], ["Ti", 0.1425, 0.2489, 0.3906], ["O", 0.2608, 0.813, 0.3102], ["O", 0.558, 0.3522, 0.3601], ["O", 0.8466, 0.8189, 0.8183], ["Ti", 0.4782, 0.4677, 0.3799], ["O", 0.3469, 0.972, 0.5354], ["O", 0.5799, 0.6066, 0.5409], ["O", 0.8314, 0.4931, 0.3177], ["O", 0.6237, 0.595, 0.7555], ["O", 0.785, 0.8715, 0.5086], ["O", 0.1051, 0.1772, 0.6693], ["O", 0.2718, 0.6584, 0.3859], ["O", 0.7877, 0.2845, 0.8229], ["Ti", 0.4138, 0.526, 0.4974], ["O", 0.2948, 0.4126, 0.5515], ["O", 0.6223, 0.8433, 0.7792], ["Ti", 0.4621, 0.1576, 0.5683], ["O", 0.7963, 0.3712, 0.4748], ["Ti", 0.1608, 0.7596, 0.3753], ["O", 0.0135, 0.1183, 0.3452], ["O", 0.4436, 0.9464, 0.8046], ["Ti", 0.6846, 0.1539, 0.6757], ["O", 0.4697, 0.6014, 0.339], ["O", 0.2356, 0.7222, 0.874], ["Ti", 0.4149, 0.085, 0.7658], ["Ti", 0.2982, 0.2579, 0.668], ["Ti", 0.6629, 0.3309, 0.8012], ["O", 0.8685, 0.9412, 0.612], ["O", 0.2988, 0.6088, 0.4963], ["O", 0.4134, 0.6859, 0.6898], ["O", 0.2254, 0.8879, 0.4308], ["O", 0.7071, 0.1107, 0.5194], ["O", 0.9457, 0.1394, 0.5133], ["O", 0.5739, 0.8756, 0.5862], ["Ti", 0.8598, 0.7945, 0.6563], ["Ti", 0.1846, 0.4918, 0.569], ["O", 0.8059, 0.1057, 0.7267], ["O", 0.7689, 0.1346, 0.4134], ["Ti", 0.1305, 0.8071, 0.6934], ["O", 0.3288, 0.173, 0.6036], ["O", 0.2323, 0.9111, 0.748], ["H", 0.2442, 0.8797, 0.29], ["H", 0.7323, 0.4383, 0.1942], ["H", 0.5874, 0.556, 0.2605], ["H", 0.802, 0.3458, 0.2024], ["H", 0.0925, 0.1651, 0.7691], ["H", 0.8638, 0.8356, 0.858], ["H", 0.3055, 0.814, 0.8596], ["H", 0.7221, 0.0629, 0.8558]]}, "definitions": "The barrier for holes is the channel's valence edge less the insulator's, and that for electrons is the insulator's conduction edge less the channel's. By our own rule, the glass's valence edge passes over one filled level for every 20 anions, which in oxides usually puts it 0.2 to 0.7 eV under the highest, and with nitrogen can put it further. Its conduction edge passes over up to as many empty levels that are spread over fewer than ten atoms.", "run_times": ["r²SCAN and HSE06 on the channel in our DFT code, 2 runs (3 to 12 atoms): 8 to 30 s each on 16 vCPUs (AMD EPYC, Intel Xeon).", "melt, quench and vibrations of the glass with PET-MAD, 6 runs (105 atoms): 1,273 to 3,228 s each on 4 vCPUs (AMD EPYC, Intel Xeon).", "r²SCAN relaxation of the glass in our DFT code, 6 runs (105 atoms): 143 to 1,404 s each on 16 vCPUs (AMD EPYC, Intel Xeon).", "levels of the glass in our DFT code, once with HSE06 and twice with dielectric-dependent PBE0, 6 runs (105 atoms): 282 to 732 s each on 16 vCPUs (AMD EPYC).", "melt and quench of the film with PET-MAD, 16 runs (126 atoms): 887 to 2,590 s each on 4 vCPUs (AMD EPYC, Intel Xeon).", "relaxation of the sheet on the film with PET-MAD and D3, 16 runs (162 atoms): 304 to 731 s each on 4 vCPUs (AMD EPYC, Intel Xeon).", "r²SCAN+rVV10 relaxation of the stack in our DFT code, 16 runs (162 atoms): 61 to 125 s each on 16 vCPUs (AMD EPYC, Intel Xeon)."]}